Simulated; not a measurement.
{"formula": "CsLiPaTe3", "space_group": "P2_1/m", "property": "effective masses", "method": {"name": "r²SCAN+rVV10 without spin–orbit coupling or phonons, as the bare bands' conductivity masses, averaged over each edge's carriers at 300 K", "program": "The DFT code and BoltzTraP2 26.3.1"}, "notes": ["A carrier's mass is the harmonic mean over directions.", "The distance to the next band is the least at one k-point, among the states within 0.1 eV of the edge.", "The masses are averaged over magnetic domains.", "The moments are held in their order, which a real crystal may have lost at 300 K. Another order, even of nearly the same energy, can halve or double a heavy mass.", "Values are capped at 50 mₑ. A heavier mass is only rough, and the interpolation's noise can make it far too light.", "In reality an actinide's 5f bands are much changed by spin–orbit coupling and by correlation, which are left out, so the figures for any edge that is made of them are only a rough guide.", "The remaining notes are on the crystal's structure and ground state.", "Few compounds of Pa have been made, so a missing competing phase is likelier than usual.", "A partly filled 5f shell has several states in r²SCAN, and a calculation can end in one that is up to 0.1 eV per atom above the lowest, with another gap and another ranking of the magnetic orders.", "With moments on an open 5f shell, the gap in r²SCAN+rVV10 was typically one to two thirds of HSE06's in our tests, both without spin–orbit coupling, which may narrow them.", "With spin–orbit coupling a gap in r²SCAN+rVV10 is usually too narrow, so it needn't be nearer the real one than the gap without.", "r²SCAN+rVV10 can choose the wrong magnetic order, or give one to a crystal that really has none."], "caution": "Some of these results are doubtful; see the notes after them.", "values": {"electron_mass_mₑ": 25, "electron_masses_by_direction_mₑ": {"along b": 9.7, "at 12° from the normal to the bc plane": "over 50", "at 12° from c": "over 50"}, "electron_density_of_states_mass_mₑ": 11, "effective_density_of_conduction_states_at_300_K_per_cm3": 8.9e+20, "distance_to_the_next_conduction_band_of_its_spin_eV": 0.04, "hole_mass_mₑ": "over 50", "hole_masses_by_direction_mₑ": {"at 7° from c": "over 50", "across that direction": "over 50"}, "hole_density_of_states_mass_mₑ": 18, "effective_density_of_valence_states_at_300_K_per_cm3": 1.9e+21, "distance_to_the_next_valence_band_of_its_spin_eV": 0.04}, "structure": {"cell": {"a": 10, "b": 4.583, "c": 10.658, "beta": 109.04}, "sites": [["Cs", "2e", 0.2165, 0.25, 0.2628], ["Li", "2e", 0.079, 0.25, 0.5987], ["Pa", "2e", 0.6837, 0.25, 0.1526], ["Te", "2e", 0.1197, 0.25, 0.8729], ["Te", "2e", 0.53, 0.25, 0.8437], ["Te", "2e", 0.7909, 0.25, 0.4503]], "relaxed_in": "r²SCAN+rVV10", "starting_structure": "a calculated one from the Alexandria database"}, "ground_state": {"method": "r²SCAN+rVV10", "program": "dft", "energy_above_hull_meV_per_atom": 5, "magnetic_order": "antiferromagnetic"}, "notes_on_the_results": {"notes": ["Electrons: 9.68 mₑ along b, 86 at 12° from the normal to the bc plane and 210 at 12° from c, with a harmonic mean of 25.1. Their density-of-states mass, with all bands and valleys, is 10.8 mₑ. At the edge's own wavevector, the next band of its spin lies 0.10 eV higher. Among the states within 0.1 eV of the edge, that vertical distance falls to about 0.04 eV.", "Holes: 2100 mₑ at 7° from c and 530 across that direction, with a harmonic mean of 710. Their density-of-states mass, with all bands and valleys, is 18.2 mₑ. At the edge's own wavevector, the next band of its spin lies 0.05 eV lower. Among the states within 0.1 eV of the edge, that vertical distance falls to about 0.04 eV.", "The gap of these bands, 0.76 eV, is well under HSE06's, 2.17, so their edges may be other states than the real ones, or have other shapes.", "The magnetic cell is twice as large as the crystal's primitive cell. That folds the bands, so the next band can be the same one, brought from another wavevector.", "The remaining notes are on the crystal's structure and ground state.", "The ground state's moments on protactinium are the spins alone, without the orbital moments that spin–orbit coupling brings. The real moments on protactinium, and their order, may be quite different, or they may vanish.", "The ground state's band edges weren't searched for again with spin–orbit coupling, so its gap with that may be too wide."], "on_the_method": {"known_error": "We have no test on magnets or on bands as narrow as its electrons' and holes', whose masses depend strongly on the functional, and whose real carriers often hop as small polarons."}}, "run_times": {"this_property": ["r²SCAN+rVV10 single point with band energies, 6 runs (24 atoms, 48 k-points, spin-polarised): from 50 s (bands at 14 k-points) to 11 min (bands at 320 k-points) on 16 vCPUs, summing to 29 min.", "BoltzTraP2, band interpolation and Boltzmann transport (24 atoms, 20 bands, 259 irreducible k-points): 26 s on 4 vCPUs (AMD EPYC).", "Together these used 7.9 vCPU-hours."]}}